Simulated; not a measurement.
{"formula": "Cu2MoO4", "space_group": "Fd-3m", "property": "phonon spectrum", "method": {"name": "harmonic phonons by finite displacements in r²SCAN", "program": "Our DFT code for the forces and phonopy 4.13 for the interpolation, with our own scripts for the force constants and sums", "known_error": "In our tests of r²SCAN, 11 of 136 crystals with a measured structure had an imaginary mode, and in 7 crystals whose lowest mode was at 20i to 73i cm⁻¹, VASP's lay within 9 cm⁻¹ of it."}, "notes": ["The LO–TO splitting is from Born charges and ε∞ found by perturbation theory in our DFT code with r²SCAN.", "The optical frequencies at Γ are without the shift of the longitudinal modes.", "The zone's boundary is listed only where a wave doubles the cell.", "A negative frequency is an imaginary one.", "Wavevectors q are in the reciprocal axes of the conventional cell.", "The remaining notes are on the crystal's structure and ground state.", "r²SCAN binds monovalent Cu in oxides too weakly against divalent Cu and the metal, by about 0.1 eV for each Cu atom in our test against measurement. So it makes Cu₂O unstable against CuO and Cu, though the real one is stable.", "r²SCAN puts Cu's and Ag's filled d levels too high, so such a compound's gap is typically 0.8 to 1.5 eV too narrow, and can close."], "caution": "Some of these results are doubtful; see the notes after them.", "structure": {"origin_choice": 2, "cell": {"a": 8.577}, "sites": [["Cu", "16c", 0, 0, 0], ["Mo", "8b", 0.375, 0.375, 0.375], ["O", "32e", 0.2531, 0.2531, 0.2531]], "relaxed_in": "r²SCAN", "starting_structure": "a calculated one from the Open Quantum Materials Database"}, "values": {"has_imaginary_modes": true, "most_imaginary_frequency_cm-1": -28, "most_imaginary_at": "q = (1/2, 1/2, 0)", "highest_frequency_cm-1": 764, "optical_frequencies_at_gamma_cm-1": [87, 87, 87, 87, 87, 87, 90, 90, 90, 98, 98, 98, 117, 117, 149, 158, 158, 158, 227, 227, 249, 249, 249, 253, 253, 253, 352, 352, 352, 376, 376, 687, 687, 687, 716, 716, 716, 729, 738], "highest_longitudinal_frequency_at_gamma_cm-1": 748, "frequencies_at_zone_boundary_cm-1": {"L": [-7, -7, 63, 63, 84, 84, 85, 100, 107, 110, 110, 122, 122, 134, 149, 149, 157, 162, 172, 201, 201, 209, 209, 224, 253, 253, 286, 286, 297, 306, 342, 342, 343, 343, 685, 696, 696, 700, 700, 719, 739, 764], "X": [48, 48, 77, 77, 86, 86, 93, 93, 100, 100, 108, 108, 138, 138, 160, 160, 169, 169, 178, 178, 205, 205, 239, 239, 254, 254, 304, 304, 306, 306, 324, 324, 329, 329, 680, 680, 699, 699, 713, 713, 760, 760]}, "dispersion_cm-1": {"(ζ, 0, 0)": {"ζ = 0": [0, 0, 0, 87, 87, 87, 87, 87, 87, 90, 90, 93, 98, 98, 98, 117, 117, 149, 158, 158, 169, 227, 227, 249, 249, 251, 253, 253, 253, 352, 352, 352, 376, 376, 687, 687, 687, 716, 716, 729, 738, 748], "ζ = 1/2*": [33, 33, 83, 83, 83, 88, 91, 92, 92, 92, 99, 99, 106, 126, 137, 157, 159, 159, 164, 164, 166, 202, 242, 242, 247, 247, 253, 281, 285, 337, 337, 345, 352, 363, 683, 683, 690, 714, 714, 720, 742, 759], "ζ = 1": [48, 48, 77, 77, 86, 86, 93, 93, 100, 100, 108, 108, 138, 138, 160, 160, 169, 169, 178, 178, 205, 205, 239, 239, 254, 254, 304, 304, 306, 306, 324, 324, 329, 329, 680, 680, 699, 699, 713, 713, 760, 760]}, "(ζ, ζ, 0)": {"ζ = 0": [0, 0, 0, 87, 87, 87, 87, 87, 87, 90, 90, 93, 98, 98, 98, 117, 117, 149, 158, 158, 169, 227, 227, 249, 249, 251, 253, 253, 253, 352, 352, 352, 376, 376, 687, 687, 687, 716, 716, 729, 738, 748], "ζ = 5/12*": [-30, 45, 74, 81, 81, 85, 89, 91, 95, 99, 107, 116, 121, 134, 139, 146, 160, 160, 165, 171, 181, 217, 223, 237, 241, 250, 275, 276, 289, 330, 336, 346, 348, 357, 685, 685, 694, 704, 712, 720, 740, 762], "ζ = 1/2": [-28, 57, 72, 80, 80, 84, 90, 92, 97, 99, 115, 115, 133, 134, 142, 147, 170, 171, 172, 172, 194, 217, 219, 235, 236, 251, 283, 286, 298, 320, 332, 337, 345, 350, 684, 686, 697, 698, 710, 717, 744, 763], "ζ = 1": [48, 48, 77, 77, 86, 86, 93, 93, 100, 100, 108, 108, 138, 138, 160, 160, 169, 169, 178, 178, 205, 205, 239, 239, 254, 254, 304, 304, 306, 306, 324, 324, 329, 329, 680, 680, 699, 699, 713, 713, 760, 760]}, "(ζ, ζ, ζ)": {"ζ = 0": [0, 0, 0, 87, 87, 87, 87, 87, 87, 90, 90, 93, 98, 98, 98, 117, 117, 149, 158, 158, 169, 227, 227, 249, 249, 251, 253, 253, 253, 352, 352, 352, 376, 376, 687, 687, 687, 716, 716, 729, 738, 748], "ζ = 1/4*": [-10, -10, 76, 76, 77, 86, 88, 88, 96, 96, 102, 108, 122, 122, 122, 148, 148, 151, 152, 152, 178, 224, 224, 242, 248, 248, 264, 270, 270, 338, 347, 347, 362, 362, 684, 689, 689, 711, 711, 726, 736, 759], "ζ = 7/24*": [-10, -10, 73, 73, 86, 86, 87, 87, 99, 99, 104, 114, 124, 124, 130, 149, 149, 151, 161, 161, 179, 223, 223, 238, 249, 249, 269, 274, 274, 334, 346, 346, 358, 358, 684, 689, 689, 709, 709, 724, 737, 761], "ζ = 1/2": [-7, -7, 63, 63, 84, 84, 85, 100, 107, 110, 110, 122, 122, 134, 149, 149, 157, 162, 172, 201, 201, 209, 209, 224, 253, 253, 286, 286, 297, 306, 342, 342, 343, 343, 685, 696, 696, 700, 700, 719, 739, 764]}}, "density_of_states": {"bin_width_cm-1": 40, "percent_of_modes": [2, 6, 20, 11, 10, 8, 7, 8, 9, 1, 0, 0, 0, 0, 0, 0, 0, 14, 3, 2], "percent_imaginary": 0.8}, "mean_frequency_cm-1": null, "zero_point_energy_meV_per_atom": null, "vibrational_entropy_J_per_K_mol_atoms": null, "isochoric_heat_capacity_J_per_K_mol_atoms": null}, "ground_state": {"method": "r²SCAN", "program": "our DFT code", "energy_above_hull_meV_per_atom": 104, "magnetic_order": "none"}, "notes_on_the_results": {"notes": ["The force constants are from frozen waves at 3 distinct wavevectors, on a superlattice that is at least 12 Å across. One more wave was calculated, where the interpolation was imaginary.", "There are imaginary modes at 2 of the 4 wavevectors that were calculated. The lowest calculated mode is 28i cm⁻¹ at q = (1/2, 1/2, 0). It has 48% of its kinetic energy on Mo, 35% on O and 17% on Cu, and moves the atoms mostly across the wavevector. So the crystal would distort at 0 K, unless zero-point motion prevents it. Heat can make such a structure stable, which harmonic phonons can't show.", "The sums over the modes don't count as values, since they need every mode to be real. With every imaginary mode, which is 0.8% of all, taken as a real one of the same size, the sums over the zone give a mean frequency of 282 cm⁻¹, a zero-point energy of 52.4 meV per atom, and at 298 K an entropy of 28.0 and a heat capacity of 20.6 J/(K·mol of atoms). The lowest gap in the spectrum runs from 376 to 680 cm⁻¹.", "The dispersion's lines are in the reciprocal axes of the conventional cell, and run from Γ up to the wave that doubles the primitive cell. A point with * is interpolated, which is least sure for the lowest branches, and can make a real mode imaginary. At ζ = 0 the longitudinal modes have their shift for that direction. A mode with * that lies below the lowest calculated one may be the interpolation's own error. Here the interpolation may well make the lowest modes too soft."]}, "run_times": {"this_property": ["Our DFT code, r²SCAN single point, 2 runs (14 atoms): 7 s (144 k-points) and 13 s (6×6×6 k-mesh) on 4 vCPUs (AMD EPYC).", "Our DFT code, r²SCAN single point, 21 runs: from 13 s (14 atoms, 6×6×6 k-mesh) to 59 s (56 atoms, 36 k-points) on 16 vCPUs (AMD EPYC), summing to 11 min.", "Our DFT code, r²SCAN DFPT permittivity and Born charges with their ground state (14 atoms, 5×5×5 k-mesh, further k-points of its own for the field's response): 10 s on 16 vCPUs (AMD EPYC).", "phonopy, phonon spectrum and thermal properties from given force constants (14 atoms): 3 s on 4 vCPUs (AMD EPYC).", "phonopy, phonon density of states from given force constants (14 atoms): 2 s on 4 vCPUs (AMD EPYC).", "phonopy, phonon dispersion from given force constants (14 atoms): 2 s on 4 vCPUs (AMD EPYC).", "Together these used 3.0 vCPU-hours."]}}